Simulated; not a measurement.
{"step": "Ru(CH3CH(CH2)CH3)Cl(CO)3* → RuCl(CO)3* + CH3CH(CH2)CH3*", "abbreviations": {"CH3CH(CH2)CH3": "isobutyl, C4H9"}, "face": "RuAl(100)", "about": "Part of a network of reactions for the thermal atomic layer deposition of RuAl on itself. The slab was cut from the crystal at rev-vdW-DF2's lattice (a = 2.993 Å), and is 8.8 Å thick, with its lowest 57% of atoms held and Al outermost. In rev-vdW-DF2 it had the lowest surface energy of 8 endings of 5 low-index faces that aren't polar, each in its smallest cell, at chemical potentials midway between those of the film's equilibria with its two neighbouring solids. In rev-vdW-DF2's tests of this slab with Cl, CO and an adatom, a finer k-mesh than the energies' moved an energy of adsorption by up to 0.02 eV (0.9%), a wider cell (where the site was the same) by 0.02 eV (0.9%), and more held layers by 0.02 eV (1.2%), where the percentages are of those energies' mean size.", "method": "Plane-wave PAW DFT in our DFT code. rev-vdW-DF2 made the structures and vibrations, from starts that learned potentials proposed, and r²SCAN+rVV10, optB88-vdW and RPBE are single points on those structures. optB88-vdW is close kin to rev-vdW-DF2, so their agreement shows little, and RPBE has no dispersion, so it binds large fragments too weakly. A star marks what is adsorbed. Each fragment is alone in its cell on a clean face, where a film that grows is crowded and rough. Energies are electronic, with no zero-point energy unless they say so. The slab is Al72Ru54, with its lowest 72 atoms held, in a cell of 1.61 nm² by 27.5 Å, with a dipole correction. Its k-mesh is 2×2 shifted for structures and 3×3 for energies, which are extrapolated from a Gaussian smearing of 0.2 eV. Each energy had a search for lower electronic states. rev-vdW-DF2's also tested for a magnet, and the other methods have spin only where it found one. Wavenumbers are with the slab held still, so by the reduced mass the stretch of a bond to one of its atoms is too low, by up to about half where that atom is much the lighter. Reactants and products are each at their lowest found, and apart, from runs that aren't among those timed here. Atoms count as bonded within 1.22 times the sum of their covalent radii plus 0.1 Å, and hollows of different stacking aren't told apart.", "search": "The learned potential PET-MAD began 18 scans and 40 guesses with the bonds half made, and refined the lowest, which it also tried at 24 other places. Another learned potential climbed from 32 copies of the lowest tops. DFT tried 2 of the lowest paths, and a lower one may exist. Moves between sites and conformers are taken to be faster than the step. One calculator jumped between all these structures, which is the likely cause of any warning on its trajectory's energy.", "known_errors": ["Against 15 barriers of small molecules on Ru, Rh, Ir and NiAl, derived from measurements (three are those of functionals that match molecular beams, one of them RPBE), the mean absolute error was 0.41 eV (46% of the mean size) in rev-vdW-DF2, 0.50 (55%) in r²SCAN+rVV10, 0.35 (39%) in optB88-vdW and 0.16 (18%) in RPBE. On average rev-vdW-DF2 put the 7 from the gas 0.56 eV (77%) too low, the 5 splittings on the surface 0.29 eV (31%) too low and the 3 recombinations 0.28 eV (22%) too high. In rev-vdW-DF2, 29 differences between them of over 0.2 eV (0.87 on average) were 58% off, and 86% had the right sign. So rev-vdW-DF2 missed our pass mark (0.2 eV and 25%, with differences under 50% off and 85% right in sign). RPBE met it. Trends between faces are barely tested. No measured case had a halogen, a precursor or a large ligand, or was on Mo or a silicide.", "In all 26 whole reactions that were checked against tabulated enthalpies (of metal halides, carbonyls and RuO₄), all four methods put the way from the gaseous precursor to the film too far uphill, by a mean 1.6 to 1.9 eV a molecule (47% to 57% of the mean size). Their spread doesn't show this error, and how it's shared among the steps is unknown.", "A random 162 steps were searched again on PET-MAD alone, about three times as hard and from another seed. In rev-vdW-DF2 its top was over 0.1 eV lower (about 14% of a typical barrier) in 24, and that much higher in 11. Only 10 of the lower ones were converged saddles that lead to the products, and those were at most 0.5 eV lower.", "As a test of the program alone, VASP made r²SCAN+rVV10 single points on the same structures for 1099 steps of smaller fragments without spin. Its barriers differed from our DFT code's by a mean 0.004 eV (0.6% of their mean size), and by at most 0.03."], "outcome": "The top is a saddle that was converged on DFT's forces, with a negative curvature along its mode. DFT relaxations from its two sides gave the structures before and after it. Those could stop at 0.05 eV/Å, so either may be a shelf and no true minimum.", "top_above_the_reactants_eV": {"rev-vdW-DF2": 0.51, "r²SCAN+rVV10": 0.55, "optB88-vdW": 0.53, "RPBE": 0.56, "range": "0.05 eV, 9% of their mean size (0.04 eV without RPBE)"}, "reaction_energy_eV": {"rev-vdW-DF2": -0.83, "r²SCAN+rVV10": -0.74, "optB88-vdW": -0.72, "RPBE": -0.75, "range": "0.11 eV, 14% of their mean size (0.11 eV without RPBE)", "signs": "agree"}, "rates": {"about": "By transition-state theory, at kT/h over the highest in free energy of the top and the two sides, with no tunnelling, diffusion or count of equivalent paths. Where two fragments meet, a constant is per site, and is to be multiplied by both coverages. The adsorbate's atoms vibrate harmonically on a rigid slab, with imaginary modes and those under 50 cm⁻¹ raised to that, which understates the entropy of what is loosely bound.", "°C": [200, 300, 400], "forward": {"rev-vdW-DF2_zero_point_change_to_the_top_eV": -0.06, "rev-vdW-DF2_prefactor_over_the_top_at_300_°C_per_s": "2.4e+13", "log10_rate_constant_per_s": {"rev-vdW-DF2": [8.6, 9.5, 10.1], "r²SCAN+rVV10": [8.1, 9.1, 9.8], "optB88-vdW": [8.3, 9.2, 9.9], "RPBE": [8.0, 9.0, 9.7], "range": [0.6, 0.5, 0.4], "range_without_RPBE": [0.5, 0.4, 0.3]}}, "backward": {"rev-vdW-DF2_zero_point_change_to_the_top_eV": 0.0, "rev-vdW-DF2_prefactor_over_the_top_at_300_°C_per_s": "2.9e+13", "log10_rate_constant_per_s": {"rev-vdW-DF2": [-0.8, 1.7, 3.5], "r²SCAN+rVV10": [-0.3, 2.2, 3.9], "optB88-vdW": [0.0, 2.4, 4.1], "RPBE": [-0.5, 2.0, 3.7], "range": [0.8, 0.7, 0.6], "range_without_RPBE": [0.8, 0.7, 0.6]}}}, "in_rev-vdW-DF2": {"apart": {"Ru(CH3CH(CH2)CH3)Cl(CO)3*": "Ru to 1 Al; O to 1 Al (×2); Cl to 1 Al", "RuCl(CO)3*": "Ru to 3 Al and 1 Ru; C to 4 Al and 1 Ru; O to 2 Al; Cl to 1 Al", "CH3CH(CH2)CH3*": "C to 1 Al"}, "along_the_path": {"before": {"eV_against_the_top_on_the_structures_mesh": -0.51, "parting_Ru1–C2_Å": 2.21, "bonded": "Ru to 1 Al; O to 1 Al (×2); Cl to 1 Al"}, "top": {"eV_against_the_top_on_the_structures_mesh": 0.0, "parting_Ru1–C2_Å": 2.52, "bonded": "Ru to 1 Al; C to 1 Al; O to 1 Al (×2); Cl to 1 Al"}, "after": {"eV_against_the_top_on_the_structures_mesh": -0.65, "parting_Ru1–C2_Å": 3.64, "bonded": "Ru to 1 Al; C to 1 Al (×2); O to 1 Al (×2); Cl to 1 Al"}}, "at_the_top": {"bonds_to_the_slab_Å": {"Ru1–Al(s)": [2.79], "C2–Al(s)": [2.25], "O18–Al(s)": [2.2], "O20–Al(s)": [2.28], "Cl21–Al(s)": [2.36]}, "own_bonds_Å": {"Ru1–C2": 2.52, "C2–C5": 1.52, "C5–C7": 1.53, "C5–C11": 1.53, "Ru1–C15": 1.98, "C15–O16": 1.15, "Ru1–C17": 1.82, "C17–O18": 1.2, "Ru1–C19": 1.85, "C19–O20": 1.19, "Ru1–Cl21": 2.6}, "bader_charge_e": -1.92, "bader_charges_e": {"Ru1": 0.53, "C2": -0.58, "C5": 0.1, "C7": 0.02, "C11": 0.02, "C15": 0.92, "O16": -1.11, "C17": 0.74, "O18": -1.27, "C19": 0.81, "O20": -1.25, "Cl21": -0.75}, "work_function_eV": {"clean": 3.39, "with_it": 3.82}, "largest_move_of_a_slab_atom_Å": 0.19, "wavenumbers_cm-1": "387i 40 47 48 60 62 67 71 88 101 115 119 128 136 138 180 190 204 243 269 313 341 351 374 385 395 421 441 524 529 549 575 621 752 803 888 918 937 948 1081 1147 1161 1289 1302 1315 1330 1357 1414 1426 1440 1446 1730 1800 1984 2862 2897 2910 2916 2964 2977 3000 3007 3093", "structure_Å": "Ru1 0.00 0.00 2.91; C2 1.77 -1.72 2.40; H3 0.84 -2.27 2.26; H4 1.91 -0.74 1.91; C5 2.71 -2.10 3.53; H6 2.13 -2.15 4.47; C7 3.31 -3.50 3.34; H8 3.88 -3.81 4.23; H9 2.54 -4.26 3.14; H10 4.02 -3.50 2.49; C11 3.82 -1.06 3.71; H12 4.42 -0.99 2.79; H13 4.49 -1.33 4.53; H14 3.40 -0.07 3.93; C15 0.08 -0.42 4.84; O16 0.21 -0.38 5.99; C17 1.22 1.29 2.53; O18 1.97 2.18 2.24; C19 -1.32 1.26 2.62; O20 -2.05 2.14 2.31; Cl21 -1.76 -1.87 2.50; Al(s) 0.04 0.24 0.14; Al(s) 2.17 -1.94 0.19; Al(s) 2.16 2.33 0.06; Al(s) -2.06 2.33 0.04; Al(s) -2.02 -1.88 0.15"}}, "notes": ["Whatever has over nine atoms other than H is in a wider cell than the rest. Each energy is taken against its own cell's clean slab."], "run_times": ["a search for a fragment's poses with the learned potential PET-MAD (147 atoms): 1,966 s on 16 vCPUs (Intel Xeon).", "a search for a step's saddles with the learned potential PET-MAD (147 atoms): 2,376 s on 16 vCPUs (AMD EPYC).", "rev-vdW-DF2 search for a saddle and its ends in our DFT code, with the learned potential PET-MAD choosing the steps, 2 runs (147 atoms): 577 to 2,284 s each on 16 vCPUs (AMD EPYC, Intel Xeon).", "rev-vdW-DF2 relaxation of a slab in our DFT code (126 atoms): 84 s on 16 vCPUs (AMD EPYC).", "rev-vdW-DF2 single point on a slab in our DFT code, with a search for lower electronic states, 3 runs (126 to 147 atoms): 52 to 442 s each on 16 vCPUs (AMD EPYC).", "r²SCAN+rVV10 single point on a slab in our DFT code, with a search for lower electronic states, 2 runs (126 to 147 atoms): 325 to 330 s each on 16 vCPUs (AMD EPYC).", "optB88-vdW single point on a slab in our DFT code, with a search for lower electronic states, 2 runs (126 to 147 atoms): 91 to 271 s each on 16 vCPUs (AMD EPYC, Intel Xeon).", "RPBE single point on a slab in our DFT code, with a search for lower electronic states, 2 runs (126 to 147 atoms): 63 to 84 s each on 16 vCPUs (AMD EPYC).", "searches for saddles and their ends with a learned potential, and not DFT (147 atoms): 43 s on one shared H100.", "rev-vdW-DF2 force constants of an adsorbate by finite differences in our DFT code, 4 runs (147 atoms): 965 to 2,791 s each on 16 vCPUs (AMD EPYC, Intel Xeon)."]}